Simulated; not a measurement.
{"formula": "C12H8FeN4S2", "space_group": "C2/c", "property": "effective masses", "method": {"name": "r²SCAN+rVV10 without spin–orbit coupling or phonons, as the bare bands' conductivity masses, averaged over each edge's carriers at 300 K", "program": "The DFT code and BoltzTraP2 26.3.1", "known_error": "We have no test on the edges of a gap that may lie between d levels, whose masses depend strongly on the functional."}, "notes": ["The layers lie in the bc plane.", "A carrier's mass is the harmonic mean over directions.", "The distance to the next band is the least at one k-point, among the states within 0.1 eV of the edge.", "Values are capped at 50 mₑ. A heavier mass is only rough, and the interpolation's noise can make it far too light.", "Coordinates of k are in the reciprocal axes of the conventional cell.", "The remaining notes are on the crystal's structure and ground state.", "The gap in r²SCAN+rVV10 is typically 20 to 30% too narrow, by our tests."], "caution": "Some of these results are doubtful; see the notes after them.", "structure": {"cell": {"a": 10.987, "b": 11.119, "c": 10.867, "beta": 113.21}, "sites": [["Fe", "4e", 0, 0.0027, 0.25], ["C", "4e", 0, 0.4362, 0.25], ["C", "4e", 0, 0.5681, 0.25], ["C", "8f", 0.0172, 0.2417, 0.6526], ["C", "8f", 0.0212, 0.3659, 0.651], ["C", "8f", 0.0906, 0.2461, 0.2227], ["C", "8f", 0.0911, 0.3701, 0.2175], ["C", "8f", 0.1473, 0.0003, 0.0648], ["N", "4e", 0, 0.1823, 0.25], ["N", "4e", 0, 0.8221, 0.25], ["N", "8f", 0.1031, 0.0024, 0.1467], ["H", "8f", 0.0284, 0.1907, 0.5731], ["H", "8f", 0.0372, 0.4101, 0.5698], ["H", "8f", 0.1653, 0.1951, 0.2042], ["H", "8f", 0.1663, 0.4141, 0.1928], ["S", "8f", 0.1987, 0.0044, 0.4425]], "relaxed_in": "r²SCAN+rVV10", "starting_structure": "a measured one from the Crystallography Open Database"}, "values": {"electron_mass_mₑ": 1.7, "electron_masses_by_direction_mₑ": {"along b": 0.81, "at 11° from c": 2.5, "at 11° from the normal to the bc plane": 9.8}, "electron_mass_within_layers_mₑ": 1.2, "electron_density_of_states_mass_mₑ": 3.3, "effective_density_of_conduction_states_at_300_K_per_cm3": 1.5e+20, "conduction_bottom_at": "near k = (0.74, 0, −0.11)", "distance_to_the_next_conduction_band_eV": 0.0, "hole_mass_mₑ": 2.8, "hole_masses_by_direction_mₑ": {"along c": 1.1, "along b": 8.5, "normal to the bc plane": "over 50"}, "hole_mass_within_layers_mₑ": 1.9, "hole_density_of_states_mass_mₑ": 9.5, "effective_density_of_valence_states_at_300_K_per_cm3": 7.3e+20, "valence_top_at": "Γ", "distance_to_the_next_valence_band_eV": 0.0}, "ground_state": {"method": "r²SCAN+rVV10", "program": "dft", "energy_above_hull_meV_per_atom": 249, "magnetic_order": "none"}, "notes_on_the_results": {"notes": ["Holes, whose edge lies at Γ: 1.05 mₑ along c, 8.48 along b and 360 normal to the bc plane, with a harmonic mean of 2.79. Within the layers the mass runs from 1.05 mₑ along c to 8.48 along b, with a harmonic mean of 1.86. Their density-of-states mass, with all bands and valleys, is 9.46 mₑ. At the edge's own wavevector, the next band lies 0.01 eV lower. Among the states within 0.1 eV of the edge, that vertical distance falls to zero.", "HSE06 puts the conduction bottom at zone-boundary point k = (0, 1, 0), so the electrons' masses may differ from these.", "HSE06 puts the valence top at zone-boundary point k = (0, 1, 0), so the holes' masses may differ from these.", "The gap of these bands, 1.28 eV, is well under HSE06's with spin–orbit coupling, 2.45, but HSE06 can overstate the gaps of such compounds, so either may be the nearer.", "The remaining notes are on the crystal's structure and ground state.", "Its volume ends 11% smaller than in the measured structure from which it began. The calculation leaves out thermal and zero-point expansion.", "An atom of Fe has a shortest bond of 1.88 Å, against 2.11 in the starting structure. So it may have ended in a lower spin state than the real crystal's, and then the structure, moments and gap aren't the real one's."]}, "run_times": {"this_property": ["r²SCAN+rVV10 single point with band energies, 7 runs (54 atoms, 18 k-points): from 12 s (bands at 5 k-points) to 72 s (bands at 216 k-points) on 16 vCPUs (AMD EPYC), summing to 4.5 min.", "BoltzTraP2, band interpolation and Boltzmann transport (54 atoms, 9 bands, 482 irreducible k-points): 18 s on 4 vCPUs (AMD EPYC).", "Together these used 72 vCPU-minutes."]}}